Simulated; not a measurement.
{"formula": "C11H14N2O7S", "space_group": "P2_1", "property": "orbital make-up of the electronic states", "method": {"name": "r²SCAN+rVV10, with Löwdin's projections of the states", "program": "our DFT code", "known_error": "In our tests on 61 crystals, our DFT code and VASP agreed within 0.05 eV on a centre and 1 point on a share nine times in ten, but another choice of orbitals often changes a share by 10 to 60% of itself, and typically moves a centre by 0.1 eV, or by 0.3 for an early metal's d and 0.7 for a metal's p."}, "notes": ["Our DFT code projects the states on free atoms' orbitals, made orthogonal by Löwdin's method, and our own script averages over energy, so counts and shares are approximate.", "A shell's centre is the mean energy of the middle 80% of its filled states, over all its element's atoms, and its marks are the means around their 10% and 90% points. Its count includes its share of the bonds, so a formally empty shell has one too.", "Energies are from the valence-band top, and states are counted down to −12 eV. A shell may have gaps between its marks, so its centre is a mean and needn't be a level. Weight in a distant band can pull a mark far out, and the centre too.", "The shares of the highest filled and the lowest empty state are means over any states that are degenerate with them. Those within 0.3 eV can differ, since a flatter band nearby can outweigh that state.", "The rest of the states lies in shells that aren't named, such as most elements' outer s, or in no orbital, as between the atoms.", "The remaining notes are on the crystal's structure and ground state.", "In a crystal of molecules, the gap in r²SCAN+rVV10 was typically 35 to 45% narrower than by G₀W₀ in our tests."], "caution": "Some of these results are doubtful; see the notes after them.", "structure": {"cell": {"a": 5.155, "b": 7.095, "c": 17.092, "beta": 89.32}, "sites": [["C", "2a", -0.0087, 0, 0.2379], ["C", "2a", 0.0392, 0.207, 0.2238], ["C", "2a", 0.1942, 0.8288, 0.5342], ["C", "2a", 0.2033, 0.43, 0.0501], ["C", "2a", 0.2168, 0.4501, 0.3001], ["C", "2a", 0.2762, 0.6049, 0.0962], ["C", "2a", 0.3077, 0.2551, 0.1918], ["C", "2a", 0.3426, 0.4605, 0.2187], ["C", "2a", 0.3582, 0.6815, 0.562], ["C", "2a", 0.4289, 0.0501, 0.6173], ["C", "2a", 0.4519, 0.2239, 0.387], ["H", "2a", -0.005, 0.404, 0.0522], ["H", "2a", 0.054, 0.9231, 0.1855], ["H", "2a", 0.1119, 0.7612, 0.8145], ["H", "2a", 0.1085, 0.9496, 0.2868], ["H", "2a", 0.135, 0.5863, 0.3168], ["H", "2a", 0.1314, 0.1175, 0.5442], ["H", "2a", 0.1789, 0.7275, 0.072], ["H", "2a", 0.2692, 0.4407, 0.9893], ["H", "2a", 0.3057, 0.3734, 0.709], ["H", "2a", 0.3238, 0.5381, 0.5436], ["H", "2a", 0.3183, 0.1192, 0.3654], ["H", "2a", 0.4564, 0.1636, 0.2173], ["H", "2a", 0.4863, 0.6301, 0.0935], ["H", "2a", 0.4537, 1.005, 0.78], ["O", "2a", 0.0163, 0.8127, 0.4864], ["O", "2a", 0.0246, 0.3119, 0.2973], ["O", "2a", 0.192, 0.5885, 0.1757], ["O", "2a", 0.2367, 0.0604, 0.0611], ["O", "2a", 0.2773, 0.4722, 0.7475], ["O", "2a", 0.3632, 0.7498, 0.9233], ["O", "2a", 0.458, 0.2103, 0.6433], ["N", "2a", 0.2438, 0.0057, 0.5644], ["N", "2a", 0.4133, 0.4025, 0.3599], ["S", "2a", 0.3594, 0.2302, 0.089]], "relaxed_in": "r²SCAN+rVV10", "starting_structure": "a measured one from the Crystallography Open Database"}, "values": {"filled_shells": {"C 2p": {"electrons_per_atom": 2.6, "centre_eV": -5.45, "lower_mark_eV": -9.5, "upper_mark_eV": -1.6}, "H 1s": {"electrons_per_atom": 0.7, "centre_eV": -5.6, "lower_mark_eV": -9.9, "upper_mark_eV": -1.7}, "O 2p": {"electrons_per_atom": 4.7, "centre_eV": -3.23, "lower_mark_eV": -7.4, "upper_mark_eV": -0.7}, "N 2p": {"electrons_per_atom": 3.6, "centre_eV": -5.87, "lower_mark_eV": -11.3, "upper_mark_eV": -0.9}, "S 3p": {"electrons_per_atom": 1.7, "centre_eV": -6.8, "lower_mark_eV": -11.1, "upper_mark_eV": -4.1}}, "shares_within_0.3_eV_of_the_valence_band_top_percent": {"C 2p": 41, "O 2p": 38, "N 2p": 17, "H 1s": 3, "the rest": 2}, "shares_within_0.3_eV_of_the_conduction_band_bottom_percent": {"C 2p": 67, "N 2p": 15, "O 2p": 11, "H 1s": 1, "the rest": 5}, "shares_of_the_highest_filled_state_percent": {"C 2p": 43, "O 2p": 35, "N 2p": 17, "H 1s": 3, "the rest": 2}, "shares_of_the_lowest_empty_state_percent": {"C 2p": 66, "N 2p": 15, "O 2p": 11, "H 1s": 1, "the rest": 6}}, "ground_state": {"method": "r²SCAN+rVV10", "program": "our DFT code", "energy_above_hull_meV_per_atom": 240, "magnetic_order": "none"}, "notes_on_the_results": {"notes": ["What a shell has below the lowest energy that is counted, as in the 2s bands of N, O and F, is left out, so its count can be short. That limit may run through a band here, so the marks and centres of N 2p and S 3p may depend on it."]}, "run_times": {"this_property": ["Our DFT code, r²SCAN+rVV10 single point with density of states (70 atoms, 60 k-points, 352-point k-mesh for the density of states): 7.3 min on 16 vCPUs (Intel Xeon)."]}}